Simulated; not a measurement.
{"formula": "CsKPtSe2", "space_group": "Imm2", "property": "orbital make-up of the electronic states", "method": {"name": "r²SCAN+rVV10, with Löwdin's projections of the states", "program": "our DFT code", "known_error": "In our tests on 61 crystals, our DFT code and VASP agreed within 0.05 eV on a centre and 1 point on a share nine times in ten, but another choice of orbitals often changes a share by 10 to 60% of itself, and typically moves a centre by 0.1 eV, or by 0.3 for an early metal's d and 0.7 for a metal's p."}, "notes": ["Our DFT code projects the states on free atoms' orbitals, made orthogonal by Löwdin's method, and our own script averages over energy, so counts and shares are approximate.", "A shell's centre is the mean energy of the middle 80% of its filled states, over all its element's atoms, and its marks are the means around their 10% and 90% points. Its count includes its share of the bonds, so a formally empty shell has one too.", "Energies are from the valence-band top, and states are counted down to −12 eV, or −17 for Cs 5p, K 3p and Se 4p. A shell may have gaps between its marks, so its centre is a mean and needn't be a level. Weight in a distant band can pull a mark far out, and the centre too.", "The shares of the highest filled and the lowest empty state are means over any states that are degenerate with them. Those within 0.3 eV can differ, since a flatter band nearby can outweigh that state.", "The rest of the states lies in shells that aren't named, such as most elements' outer s, or in no orbital, as between the atoms. Most metals' empty p shells aren't projected on, so their neighbours' counts and shares take in part of that weight.", "The empty d shell of Cs isn't projected on, so the other atoms' shares take in part of that weight.", "These states are calculated without spin–orbit coupling, which would split Cs 5p, Pt 5d and Se 4p.", "The remaining notes are on the crystal's structure and ground state.", "The gap in r²SCAN+rVV10 is typically 20 to 30% too narrow, by our tests."], "values": {"filled_shells": {"Cs 5p": {"electrons_per_atom": 6.0, "centre_eV": -8.84, "lower_mark_eV": -9.4, "upper_mark_eV": -8.0}, "K 3p": {"electrons_per_atom": 6.0, "centre_eV": -14.66, "lower_mark_eV": -14.8, "upper_mark_eV": -14.6}, "Pt 5d": {"electrons_per_atom": 8.8, "centre_eV": -2.6, "lower_mark_eV": -4.8, "upper_mark_eV": -0.9}, "Se 4p": {"electrons_per_atom": 4.8, "centre_eV": -2.71, "lower_mark_eV": -5.1, "upper_mark_eV": -0.7}}, "shares_within_0.3_eV_of_the_valence_band_top_percent": {"Se 4p": 54, "Pt 5d": 41, "the rest": 5}, "shares_within_0.3_eV_of_the_conduction_band_bottom_percent": {"Se 4p": 42, "Pt 5d": 35, "the rest": 23}, "shares_of_the_highest_filled_state_percent": {"Se 4p": 59, "Pt 5d": 38, "the rest": 3}, "shares_of_the_lowest_empty_state_percent": {"Se 4p": 38, "Pt 5d": 35, "the rest": 27}}, "structure": {"cell": {"a": 3.792, "b": 7.657, "c": 10.147}, "sites": [["Cs", "2a", 0, 0, 0], ["K", "2a", 0, 0, 0.3956], ["Pt", "2b", 0, 0.5, 0.1911], ["Se", "4d", 0, 0.2114, 0.6912]], "relaxed_in": "r²SCAN+rVV10", "starting_structure": "a calculated one from the Open Quantum Materials Database"}, "ground_state": {"method": "r²SCAN+rVV10", "program": "our DFT code", "energy_above_hull_meV_per_atom": 27, "magnetic_order": "none"}, "notes_on_the_results": {"notes": ["The highest energy at which Cs 5p holds most of the states is −8.15 eV, and the next band begins 2.35 eV above that. The highest energy at which K 3p holds most of the states is −14.55 eV, and the next band begins 0.75 eV above that."]}, "run_times": {"this_property": ["Our DFT code, r²SCAN+rVV10 single point with density of states (5 atoms, 8×8×8 k-mesh, 16×16×16 k-mesh for the density of states): 47 s on 16 vCPUs (Intel Xeon)."]}}